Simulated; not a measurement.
{"formula": "CsPaN2", "space_group": "R-3m", "property": "relaxed structure and formation energy", "method": {"name": "r²SCAN", "program": "dft", "known_error": "On compounds of Pa to Cm in our tests, with or without rVV10, it missed over 50 measured formation enthalpies by 0.07 to 0.08 eV per atom and 147 volumes by 2.2% on average. Its competing phases and elements may have used any of our builds. Put on one zero, their energies agreed within 0.13 meV per atom in nine of ten, but about one magnetic run in fifty ended in another state."}, "notes": ["A learned potential took the relaxation's first steps, and DFT finished it. No distortion of lower symmetry was looked for, except any that an order of spins or orbitals brings, so the crystal may be unstable against one.", "The values with spin–orbit coupling rest on a further run, with no atom moved. All the others leave it out. With Pa to Cm we haven't tested the coupling's effect on the formation energy against measurement, and it can differ much between functionals and between programs.", "The hull is built from a list of measured and predicted phases of these elements, in the same method. Most of those were relaxed by a learned potential and then loosely by DFT, which in a few left the potential's cell as it was.", "In our tests the cohesive energies of Th to Cm missed by up to 1 eV per atom.", "The formation energy is relative to bcc Cs, tetragonal Pa and N₂ molecules.", "Our list of phases has no other structure of this formula, so none was compared.", "Few compounds of Pa have been made, so a missing competing phase is likelier than usual.", "Protactinium has no stable isotope, so this crystal is radioactive.", "The gap in r²SCAN is typically 20 to 30% too narrow, by our tests.", "With spin–orbit coupling a gap in r²SCAN is usually too narrow, so it needn't be nearer the real one than the gap without."], "structure": {"cell": {"a": 3.626, "c": 21.227}, "sites": [["Cs", "3a", 0, 0, 0], ["Pa", "3b", 0, 0, 0.5], ["N", "6c", 0, 0, 0.2145]], "relaxed_in": "r²SCAN", "before_relaxation": {"source": "a calculated one from the Alexandria database", "space_group": "R-3m", "cell": {"a": 3.641, "c": 21.292}, "sites": [["Cs", "3a", 0, 0, 0], ["Pa", "3b", 0, 0, 0.5], ["N", "6c", 0, 0, 0.2143]]}}, "values": {"formation_energy_eV_per_atom": -1.317, "energy_above_hull_meV_per_atom": 0, "cohesive_energy_eV_per_atom": 5.48, "band_gap_eV": 1.61, "gap_is_direct": true, "least_direct_gap_eV": 1.61, "density_g_per_cm3": 8.08, "volume_Å3_per_atom": 20.15, "magnetic_order": "none", "formation_energy_with_spin_orbit_eV_per_atom": -1.34, "band_gap_with_spin_orbit_eV": 1.27, "least_direct_gap_with_spin_orbit_eV": 1.27, "dimensions_of_bonding": 3, "is_polar": false, "nearest_neighbours_Å": {"Pa–N": 2.33, "Cs–N": 3.28}, "neighbours": {"Cs": "6 N at 3.28 Å", "Pa": "6 N at 2.33 Å and 6 Pa at 3.63 Å [PaN₆ octahedron, angles 78 to 102°]", "N": "3 Pa at 2.33 Å and 3 Cs at 3.28 Å"}, "shortest_distances_of_other_pairs_Å": {"Cs–Cs": 3.63}, "lowest_mixture_of_other_formulas": [{"formula": "Pa7N12", "space_group": "R-3", "share_of_atoms": 0.679, "formation_energy_eV_per_atom": -1.9, "structure_is_by_analogy": true}, {"formula": "Cs", "share_of_atoms": 0.214}, {"formula": "CsN2", "space_group": "Immm", "share_of_atoms": 0.107, "formation_energy_eV_per_atom": -0.231, "structure_is_from": "our own calculations"}], "energy_above_that_mixture_meV_per_atom": -3}, "notes_on_the_results": {"notes": ["Through its 6 N, Pa shares edges with 6 Pa. That count leaves out Cs.", "No moments survive from a start with parallel spins.", "The band gap is direct, at the zone-boundary point k = (0, 0.5, 1). Here k is in the reciprocal axes of the conventional cell."]}, "run_times": {"relaxation_and_ground_state": ["The learned potential PET-MAD, first guess at the structure, which DFT may not use (4 atoms): 12 s on 4 vCPUs (AMD EPYC).", "r²SCAN single point, 3 runs (4 atoms): from 6 s (100 k-points) to 13 s (500 k-points) on 4 vCPUs (Intel Xeon), summing to 32 s.", "r²SCAN relaxation (4 atoms, 196 k-points, 6 steps): 14 s on 4 vCPUs (Intel Xeon).", "r²SCAN single point with band energies, 3 runs (4 atoms, 196 k-points): from 8 s (bands at 19 k-points) to 14 s (bands at 94 k-points) on 4 vCPUs (Intel Xeon), summing to 33 s.", "r²SCAN+SOC single point with band energies, 2 runs (4 atoms, 100 k-points): 9 s (bands at 9 k-points) and 19 s (with a search for the band edges over many further k-points) on 4 vCPUs (Intel Xeon).", "Together these used 7.9 vCPU-minutes."]}}